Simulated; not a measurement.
{"formula": "Cs2SrHgF6", "space_group": "Fm-3m", "property": "band gap", "method": {"name": "HSE06, without phonons or spin–orbit coupling, but for the values that name the coupling", "program": "dft"}, "notes": ["HSE06's band edges were sought on its k-mesh, at points where the ground state's bands lie at or near their edges, and where its own levels pointed to a narrower gap. So a place that symmetry doesn't fix is usually taken from those bands, and is only rough.", "The change that spin–orbit coupling makes to the gap is from HSE06 made self-consistent with it.", "Coordinates of k are in the reciprocal axes of the conventional cell."], "values": {"band_gap_eV": 5.31, "gap_type": "indirect", "valence_top_at": "L", "conduction_bottom_at": "Γ", "least_direct_gap_eV": 5.76, "least_direct_gap_at": "near k = (0.19, 0, 0)", "band_gap_with_spin_orbit_eV": 5.19, "least_direct_gap_with_spin_orbit_eV": 5.63}, "structure": {"cell": {"a": 9.346}, "sites": [["Cs", "8c", 0.25, 0.25, 0.25], ["Sr", "4a", 0, 0, 0], ["Hg", "4b", 0.5, 0.5, 0.5], ["F", "24e", 0.2539, 0, 0]], "relaxed_in": "r²SCAN", "starting_structure": "a calculated one from the Alexandria database"}, "ground_state": {"method": "r²SCAN", "program": "dft", "energy_above_hull_meV_per_atom": 25, "band_gap_eV": 3.99, "band_gap_with_spin_orbit_eV": 3.87, "magnetic_order": "none"}, "notes_on_the_results": {"on_the_method": {"known_error": "In our tests on ten ionic halides to which it gave 4 to 6 eV, HSE06 was 1.1 to 2.6 eV narrower than the measured band gap."}}, "run_times": {"this_property": ["HSE06 single point with band energies, 2 runs (10 atoms): 12 s (3×3×3 k-mesh, bands at 5 k-points) and 13 s (16 k-points, bands at 2 k-points) on 16 vCPUs (Intel Xeon).", "HSE06+SOC single point with band energies (10 atoms, 16 k-points, bands at 2 k-points): 78 s on 16 vCPUs (Intel Xeon).", "Together these used 27 vCPU-minutes."]}}